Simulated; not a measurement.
{"formula": "Na2Sb4O7", "space_group": "C2/c", "property": "point defect", "of": {"defect": "F on O's site", "site": ["O", "8f", 0.1357, 0.1357, 0.4932]}, "method": {"name": "r²SCAN supercell at one k-point, searched from several starting structures in PBEsol, corrected for its size, and set against HSE06's band edges", "program": "VASP 6.6.1, with our DFT code for the band edges and the permittivity, and pydefect 0.10.1 for the correction"}, "notes": ["The remaining notes are on the crystal's structure and ground state.", "The gap in r²SCAN is typically 20 to 30% too narrow, by our tests."], "structure": {"cell": {"a": 11.259, "b": 16.712, "c": 5.688, "beta": 117}, "sites": [["Na", "8f", 0.0801, 0.0931, 0.0731], ["Sb", "8f", 0.1421, 0.2453, 0.682], ["Sb", "8f", 0.214, 0.4318, 0.2758], ["O", "4e", 0, 0.8044, 0.25], ["O", "8f", 0.1357, 0.1357, 0.4932], ["O", "8f", 0.2067, 0.3158, 0.0422], ["O", "8f", 0.1935, 0.0131, 0.8996]], "relaxed_in": "r²SCAN", "starting_structure": "a measured one from the Crystallography Open Database"}, "values": {"host_band_gap_eV": 4.04, "stable_charges": [1, -1], "transition_levels": [{"charges": "+1/-1", "above_valence_band_eV": 2.9, "below_conduction_band_eV": 1.14}], "formation_energy_with_fermi_level_at_valence_band_top_eV": {"+1": -1.25, "0": 1.78, "-1": 4.54}, "formation_energy_with_fermi_level_in_mid_gap_eV": 0.76, "growth_for_these_energies": {"favours_the_defect": "most", "chemical_potentials_from_elements_at_0_K_eV": {"F": -3.94, "O": -2.35}, "in_equilibrium_with": ["elemental Sb", "solid NaSb₅O₈ from the Materials Project", "solid NaF from the Materials Project"]}, "capture_of_a_carrier": {"charge_before": -1, "captures": "hole", "zero_phonon_line_eV": 2.76, "relaxation_energy_eV": 1.72, "mean_phonon_energy_meV": null, "huang_rhys_factor": null, "classical_barrier_to_nonradiative_capture_eV": null, "emission_peak_if_radiative_eV": 1.04, "emission_width_at_300_K_eV": 0.74}}, "ground_state": {"method": "r²SCAN", "program": "our DFT code", "energy_above_hull_meV_per_atom": 0, "magnetic_order": "none"}, "notes_on_the_results": {"notes": ["Charges from +1 to −1 were calculated, in a supercell of 52 atoms whose images lie 10.2 Å apart. There, at one mean-value k-point, away from Γ, VASP relaxed 14 defect structures with PBEsol, and then, with r²SCAN, the best at each charge that the defect held. A relaxation stops, often at its first step in the second functional, once it is predicted to gain under 4 meV more in the first or 8 meV in the second, and that gain is counted. One that runs out of steps may have up to 50 meV left. The size correction (after Kumagai and Oba) uses a static permittivity of 9 to 22 by axis. Of three sites it is on the one that is lowest at a charge of +1, by 0.07 and 0.59 eV in PBEsol. Its other charges were started only there, and on another site its levels may differ. Of the four sites that O has, only three were calculated.", "Aligned by the mean electrostatic potential, HSE06's valence-band top lies 0.45 eV below r²SCAN's, and its conduction-band bottom 0.24 eV above r²SCAN's, whose gap is 3.35 eV with the supercell's settings. These values leave out spin–orbit coupling, which hardly changes the ground state's gap. Unless it is said below, a deep level stays put while those edges move, so its depth changes by that edge's shift.", "The level (+1/−1) takes more than one electron at once (negative U), and there the charge 0 lies 0.14 eV higher.", "At a charge of +1, it has 2 Sb at 2.07 to 2.42 Å, 2 Na at 2.25 to 2.41 Å and 1 O at 2.52 Å, where O had 2 Sb at 1.96 to 2.11 Å, 2 Na at 2.29 to 2.39 Å and 1 O at 2.56 Å. At a charge of −1, it has 1 Na at 2.23 Å, 2 Sb at 2.36 to 2.53 Å and 2 O at 2.65 to 2.70 Å, where O had 2 Sb at 1.96 to 2.11 Å and 2 Na at 2.29 to 2.39 Å (of which 1 Na is now 3.48 Å away and 1 Sb is now 3.79 Å away), and lies 2.0 Å off the site.", "At a charge of −1 the defect can capture a hole from the valence-band top, which frees 2.76 eV. The atoms then rearrange, by 14.3 amu^½ Å in mass-weighted distance, and give 1.72 eV to phonons, so the emission peaks at 1.04 eV. Of that relaxation, 0.37 eV is the correction for the cell's size, mostly for the ions' polarisation beyond it. The motion and its forces are only those within the cell. An atom moves by 1.5 Å or more, so that distance is too long if a like site lies nearer. By the forces that set off that motion, the phonons' mean energy is 29 meV, and so the Huang–Rhys factor is 60. That makes the band 0.52 eV wide at half its height in the cold, and 0.74 eV at 300 K. The two states' parabolas cross 0.16 eV up, which is the classical barrier to capture without light. Any error in HSE06's gap passes into these energies. This capture is at the level (0/−1), 2.76 eV above the valence-band top and 1.28 eV below the conduction-band bottom. That isn't among the levels above, since the state at a charge of 0 misses being stable by 0.14 eV where it comes nearest. In that state, with one unpaired electron and 61% of the atoms' spin on one Sb, it has 2 Sb at 2.17 to 2.61 Å, 2 Na at 2.23 Å and 1 O at 2.62 Å, where O had 2 Sb at 1.96 to 2.11 Å, 2 Na at 2.29 to 2.39 Å and 1 O at 2.74 Å, and lies 0.3 Å off the site. One pair of parabolas doesn't describe so long a move, so the phonons' energy, the Huang–Rhys factor and the barrier can't be trusted. The hole is taken from its band's edge, though by this method it first traps itself in this crystal, by 0.67 eV, which would lower the zero-phonon line by as much. In our tests in GaN, this method's emission peaks were 0.15 to 0.9 eV too low.", "F₂ and O₂ are taken as no richer than at 1000 K and 1 bar, and all else is at 0 K. With the Fermi level less than 1.25 eV above the valence-band top its energy is below zero, so it would form until it had pushed the Fermi level back.", "At a charge of −1 it has moved so far that it is really an interstitial beside a vacancy. Only the nearest neighbours are listed, so longer bonds may be left out. HSE06 often makes so wide a gap too narrow, by a few tenths of an eV or, in the widest, by over 2 eV, so levels may lie further from one edge or both than is given, and one just inside the true gap may be missed. The edges' error also passes into the formation energies of charged states, and of those with a shallow or localised carrier."], "on_the_method": {"known_error": "Twenty donors' levels were 0.15 eV from measured ones on average, but the seven deeper than 0.1 eV were 0.4 off and the worst 1.4; formation energies were 0.5 eV off for Schottky and Frenkel pairs, nearly all in halides, and a like calculation of neutral oxygen vacancies was 0.8 eV off."}}, "run_times": {"this_property": ["Our DFT code, r²SCAN single point (26 atoms, 24 k-points): 17 s on 4 vCPUs (Intel Xeon).", "Our DFT code, HSE06 single point with band energies (26 atoms, 18 k-points, bands at 3 k-points): 2.5 min on 16 vCPUs (Intel Xeon).", "Our DFT code, r²SCAN single point with band energies (26 atoms, 45 k-points, bands at 4 k-points): 13 s on 16 vCPUs (Intel Xeon).", "Our DFT code, r²SCAN DFPT Γ-point phonons, permittivity and Born charges with their ground state (26 atoms, 24 k-points, further k-points of its own for the field's response): 2.4 min on 16 vCPUs (Intel Xeon).", "pydefect, finite-size charge corrections, 14 runs: 2 s each on 4 vCPUs (AMD EPYC), summing to 28 s.", "Its runs, timed or not, include those on the perfect crystal, and any on an element, but not those behind its hull of competing phases."]}}